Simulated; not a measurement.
{"formula": "SrCuAs2O7", "space_group": "P2_1/c", "property": "band gap", "method": {"name": "HSE06, without phonons or spin–orbit coupling", "program": "dft", "known_error": "In our tests on nine magnetic oxides of copper, HSE06's gap was always wider than the measured one, by 1.4 eV on average."}, "notes": ["Excitations within a partly filled d shell can absorb light far below this gap.", "Coordinates of k are in the reciprocal axes of the conventional cell.", "The remaining notes are on the crystal's structure and ground state.", "r²SCAN can choose the wrong magnetic order, or give one to a crystal that really has none."], "values": {"band_gap_eV": 4.35, "gap_type": "direct", "valence_top_at": "zone-boundary point k = (0.5, 0.5, 0)", "conduction_bottom_at": "zone-boundary point k = (0.5, 0.5, 0)", "least_direct_gap_eV": 4.35, "sizes_of_the_largest_moments_within_atomic_spheres_μB": {"Cu": 0.77}}, "structure": {"cell": {"a": 5.603, "b": 8.278, "c": 13.851, "beta": 111.9}, "sites": [["Sr", "4e", 0.0055, 0.1608, 0.216], ["Cu", "4e", 0.3228, 0.6392, 0.6188], ["As", "4e", 0.3311, 0.1864, 0.0059], ["As", "4e", 0.4045, 0.0296, 0.6571], ["O", "4e", 0.0977, 0.1619, 0.8909], ["O", "4e", 0.1589, 0.0512, 0.6951], ["O", "4e", 0.2778, 0.0955, 0.1056], ["O", "4e", 0.3144, 0.1057, 0.5311], ["O", "4e", 0.3274, 0.627, 0.7655], ["O", "4e", 0.3604, 0.6508, 0.4819], ["O", "4e", 0.4961, 0.1599, 0.3472]], "relaxed_in": "r²SCAN", "starting_structure": "a calculated one from the Materials Project"}, "ground_state": {"method": "r²SCAN", "program": "dft", "energy_above_hull_meV_per_atom": 0, "band_gap_eV": 1.8, "magnetic_order": "antiferromagnetic"}, "notes_on_the_results": {"notes": ["The conduction bands are as low at the zone-boundary point k = (0.5, 0, 0), to within 0.01 eV."]}, "run_times": {"this_property": ["HSE06 single point with band energies (44 atoms, 18 k-points, bands at 6 k-points, spin-polarised): 3.0 min on 32 vCPUs (AMD EPYC)."]}}